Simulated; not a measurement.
{"formula": "WO2F2", "space_group": "Pmc2_1", "property": "band gap under pressure", "method": {"name": "r²SCAN+rVV10, from cells of slightly less and more volume with the shape and atoms relaxed, at 0 K", "program": "dft", "known_error": "In our tests of r²SCAN on nine mostly stiff crystals without moments, the gap's dE/d ln V was on average 1.0 eV from the measured one and its dE/dP 7 meV per GPa, though a soft crystal's error per GPa can be many times that."}, "notes": ["Its molecules, chains or layers are only weakly bound to one another, so the modulus, and any slope per GPa, is rough.", "The slopes leave out spin–orbit coupling, which can change them.", "The remaining notes are on the crystal's structure and ground state.", "The gap in r²SCAN+rVV10 is typically 20 to 30% too narrow, by our tests."], "caution": "Some of these results are doubtful; see the notes after them.", "structure": {"cell": {"a": 6.459, "b": 3.878, "c": 7.67}, "sites": [["W", "2a", 0, 0.0539, 0], ["O", "2a", 0, 0.0052, 0.2284], ["O", "2a", 0, 0.496, 0.481], ["F", "4c", 0.2798, 0.0186, 0.4654]], "relaxed_in": "r²SCAN+rVV10", "starting_structure": "a calculated one from the Materials Project"}, "values": {"gap_slope_with_pressure_meV_per_GPa": -69.9, "gap_slope_with_log_volume_eV": 0.95, "least_direct_gap_slope_with_log_volume_eV": 0.88, "hydrostatic_bulk_modulus_GPa": 13.5}, "ground_state": {"method": "r²SCAN+rVV10", "program": "dft", "energy_above_hull_meV_per_atom": 60, "band_gap_eV": 2.85, "band_gap_with_spin_orbit_eV": 2.81, "magnetic_order": "none"}, "notes_on_the_results": {"notes": ["With 2% less and more volume (steps of 0.02 in ln V), and the shape and atoms relaxed, the pressure changes by +0.34 and −0.20 GPa, which is a bulk modulus of 13.5 GPa. Each 1% of volume changes a by 0.87%, b by 0.07% and c by 0.07%.", "The r²SCAN+rVV10 gap changes by −19 meV when squeezed and by +19 meV when stretched, so dE/d ln V is 0.95 eV and dE/dP is −69.9 meV per GPa.", "The least direct gap changes by −16 meV when squeezed and by +19 meV when stretched, so its dE/d ln V is 0.88 eV and its dE/dP is −64.9 meV per GPa.", "In this method a strain lowers the structure's energy, so it is mechanically unstable, and these results are for it with its symmetry kept.", "A slope of under 1 eV in the volume is within the method's error, so even its sign is unsure.", "The remaining notes are on the crystal's structure and ground state.", "The crystal lies 60 meV per atom above another structure of this formula, one from the Materials Project in space group Cmcm."]}, "run_times": {"this_property": ["r²SCAN+rVV10 relaxation in a fixed cell, 8 runs (10 atoms, 200 k-points): from 8 s (2 steps) to 19 s (5 steps) on 16 vCPUs, summing to 1.7 min.", "r²SCAN+rVV10 single point with band energies, 3 runs (10 atoms, 54 k-points, bands at 59 k-points): 18 to 19 s each on 4 vCPUs (AMD EPYC), summing to 55 s.", "Together these used 31 vCPU-minutes."]}}